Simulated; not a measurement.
{"formula": "CuTeF6", "space_group": "P-1", "property": "magnetic ground state among collinear orders", "method": {"name": "r²SCAN+U (U = 3 eV on Cu)", "program": "dft", "known_error": "It can choose the wrong order, or give one to a crystal that really has none, and on three antiferromagnets of divalent Cu in our tests, r²SCAN with a U made the strongest coupling 1.3 to 1.9 times the measured one. Its competing phases and elements may have used any of our builds. Put on one zero, their energies agreed within 0.13 meV per atom in nine of ten, but about one magnetic run in fifty ended in another state."}, "notes": ["The moments are spins alone, and a site's is that within a sphere whose radius is about 0.4 of its atom's shortest bond.", "A label such as F2 counts that element's sites, in the structure's order.", "The values with spin–orbit coupling rest on a further run, with no atom moved and the spins started along c. All the others leave it out.", "In our tests on five chlorides and bromides, the gap in r²SCAN with a U was up to 1.5 eV too narrow. We have tested no fluoride, whose gap may be several eV too narrow.", "With a U, an order of the d orbitals can distort a crystal far more than it really does."], "caution": "Some of these results are doubtful; see the notes after them.", "values": {"magnetic_order": "antiferromagnetic", "kind_of_order_is_decided_in_this_method": true, "net_moment_μB_per_formula_unit": 0.0, "site_moments_μB": {"Cu": [0.8, -0.8], "F2": [0.03, -0.03]}, "with_spin_orbit": {"sizes_of_spin_moments_μB": {"Cu": 0.8}}, "without_it_on_the_same_k_points": {"sizes_of_spin_moments_μB": {"Cu": 0.8}}, "list_of_orders": [{"order": "the ground state's order (spins opposed in all of the Cu–Cu pairs at 5.15 Å, all at 5.26 Å, none at 5.28 Å and all at 5.57 Å)", "energy_meV_per_magnetic_atom": -5.6}, {"order": "spins opposed in all of the Cu–Cu pairs at 5.15 Å, none at 5.26 Å, all at 5.28 Å and none at 5.57 Å", "energy_meV_per_magnetic_atom": -5.6}, {"order": "spins opposed in none of the Cu–Cu pairs at 5.15 Å, all at 5.26 Å, all at 5.28 Å and none at 5.57 Å", "energy_meV_per_magnetic_atom": -5.2}, {"order": "spins opposed in none of the Cu–Cu pairs at 5.15 Å, none at 5.26 Å, none at 5.28 Å and all at 5.57 Å", "energy_meV_per_magnetic_atom": -4.4}, {"order": "parallel spins", "energy_meV_per_magnetic_atom": 0}]}, "structure": {"cell": {"a": 5.148, "b": 5.26, "c": 5.567, "alpha": 63.21, "beta": 64.65, "gamma": 60.94}, "sites": [["Cu", "1a", 0, 0, 0], ["Te", "1h", 0.5, 0.5, 0.5], ["F", "2i", 0.1182, 0.3804, 0.7508], ["F", "2i", 0.2352, 0.8931, 0.2405], ["F", "2i", 0.3893, 0.7528, 0.7479]], "relaxed_in": "r²SCAN+U (U = 3 eV on Cu)", "starting_structure": "a calculated one from the Open Quantum Materials Database"}, "ground_state": {"method": "r²SCAN+U", "program": "dft", "energy_above_hull_meV_per_atom": 119}, "notes_on_the_results": {"notes": ["By their coarse meshes of k-points, the list's energies can be several meV off.", "The crystal's relaxation began in space group R-3 with 8 atoms in the primitive cell, and didn't keep that symmetry.", "Spins are opposed in all of the Cu–Cu pairs at 5.15 Å and in all at 5.26 Å. The spins form alternating (111) layers, 4.2 Å apart.", "This is the lowest state found from 13 collinear starts. The list's distances and energies, per Cu, are from rougher runs with fewer k-points, on the structure relaxed from parallel spins. With the full k-points, and relaxed only where that promised a gain, this state lies 5.6 meV per Cu below parallel spins. Relaxing this order promised next to no gain, so its structure is the one to which the parallel start relaxed. The list leaves out further states, from −3.8 up.", "The electrons with a U may settle in several states, and this is the lowest that a search found in this cell. The orbitals with a U have less symmetry than the starting structure, and the atoms were free to follow. A run that starts from free atoms' orbitals, with high parallel spins, ends instead in a metal. Before DFT's relaxation, which may have begun from a structure that a learned potential had relaxed, that lies 44 meV per atom above the lowest state that a search of the orbitals finds."]}}